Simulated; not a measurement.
{"step": "AlH(N(CH3)2)* → AlH* + N(CH3)2*", "face": "RuAl(100)", "about": "Part of a network of reactions for the thermal atomic layer deposition of RuAl on itself. The slab was cut from the crystal at rev-vdW-DF2's lattice (a = 2.993 Å), and is 8.8 Å thick, with its lowest 57% of atoms held and Al outermost. In rev-vdW-DF2 it had the lowest surface energy of 8 endings of 5 low-index faces that aren't polar, each in its smallest cell, at chemical potentials midway between those of the film's equilibria with its two neighbouring solids. In rev-vdW-DF2's tests of this slab with Cl, CO and an adatom, a finer k-mesh than the energies' moved an energy of adsorption by up to 0.02 eV (0.9%), a wider cell (where the site was the same) by 0.02 eV (0.9%), and more held layers by 0.02 eV (1.2%), where the percentages are of those energies' mean size.", "method": "Plane-wave PAW DFT in our DFT code. rev-vdW-DF2 made the structures and vibrations, from starts that learned potentials proposed, and r²SCAN+rVV10, optB88-vdW and RPBE are single points on those structures. optB88-vdW is close kin to rev-vdW-DF2, so their agreement shows little, and RPBE has no dispersion, so it binds large fragments too weakly. A star marks what is adsorbed. Each fragment is alone in its cell on a clean face, where a film that grows is crowded and rough. Energies are electronic, with no zero-point energy unless they say so. The slab is Al48Ru36, with its lowest 48 atoms held, in a cell of 1.07 nm² by 25 Å, with a dipole correction. Its k-mesh is 2×2 shifted for structures and 3×3 for energies, which are extrapolated from a Gaussian smearing of 0.2 eV. Each energy had a search for lower electronic states. rev-vdW-DF2's also tested for a magnet, and the other methods have spin only where it found one. Wavenumbers are with the slab held still, so by the reduced mass the stretch of a bond to one of its atoms is too low, by up to about half where that atom is much the lighter. Reactants and products are each at their lowest found, and apart, from runs that aren't among those timed here. Atoms count as bonded within 1.22 times the sum of their covalent radii plus 0.1 Å, and hollows of different stacking aren't told apart.", "search": "The learned potential PET-MAD began 18 scans and 40 guesses with the bonds half made, and refined the lowest, which it also tried at 24 other places. Another learned potential climbed from 32 copies of the lowest tops. DFT tried 2 of the lowest paths, and a lower one may exist. Moves between sites and conformers are taken to be faster than the step. One calculator jumped between all these structures, which is the likely cause of any warning on its trajectory's energy.", "known_errors": ["Against 15 barriers of small molecules on Ru, Rh, Ir and NiAl, derived from measurements (three are those of functionals that match molecular beams, one of them RPBE), the mean absolute error was 0.41 eV (46% of the mean size) in rev-vdW-DF2, 0.50 (55%) in r²SCAN+rVV10, 0.35 (39%) in optB88-vdW and 0.16 (18%) in RPBE. On average rev-vdW-DF2 put the 7 from the gas 0.56 eV (77%) too low, the 5 splittings on the surface 0.29 eV (31%) too low and the 3 recombinations 0.28 eV (22%) too high. In rev-vdW-DF2, 29 differences between them of over 0.2 eV (0.87 on average) were 58% off, and 86% had the right sign. So rev-vdW-DF2 missed our pass mark (0.2 eV and 25%, with differences under 50% off and 85% right in sign). RPBE met it. Trends between faces are barely tested. No measured case had a halogen, a precursor or a large ligand, or was on Mo or a silicide.", "In all 26 whole reactions that were checked against tabulated enthalpies (of metal halides, carbonyls and RuO₄), all four methods put the way from the gaseous precursor to the film too far uphill, by a mean 1.6 to 1.9 eV a molecule (47% to 57% of the mean size). Their spread doesn't show this error, and how it's shared among the steps is unknown.", "A random 162 steps were searched again on PET-MAD alone, about three times as hard and from another seed. In rev-vdW-DF2 its top was over 0.1 eV lower (about 14% of a typical barrier) in 24, and that much higher in 11. Only 10 of the lower ones were converged saddles that lead to the products, and those were at most 0.5 eV lower.", "As a test of the program alone, VASP made r²SCAN+rVV10 single points on the same structures for 1099 steps of smaller fragments without spin. Its barriers differed from our DFT code's by a mean 0.004 eV (0.6% of their mean size), and by at most 0.03."], "outcome": "The top is a saddle that was converged on DFT's forces, with a negative curvature along its mode. DFT relaxations from its two sides gave the structures before and after it. Those could stop at 0.05 eV/Å, so either may be a shelf and no true minimum.", "top_above_the_reactants_eV": {"rev-vdW-DF2": 1.13, "r²SCAN+rVV10": 1.36, "optB88-vdW": 1.05, "RPBE": 1.05, "range": "0.31 eV, 27% of their mean size (0.31 eV without RPBE)"}, "reaction_energy_eV": {"rev-vdW-DF2": 0.7, "r²SCAN+rVV10": 0.91, "optB88-vdW": 0.69, "RPBE": 0.56, "range": "0.35 eV, 49% of their mean size (0.22 eV without RPBE)", "signs": "agree"}, "rates": {"about": "By transition-state theory, at kT/h over the highest in free energy of the top and the two sides, with no tunnelling, diffusion or count of equivalent paths. Where two fragments meet, a constant is per site, and is to be multiplied by both coverages. The adsorbate's atoms vibrate harmonically on a rigid slab, with imaginary modes and those under 50 cm⁻¹ raised to that, which understates the entropy of what is loosely bound.", "°C": [200, 300, 400], "forward": {"rev-vdW-DF2_zero_point_change_to_the_top_eV": -0.08, "rev-vdW-DF2_prefactor_over_the_top_at_300_°C_per_s": "8.4e+13", "log10_rate_constant_per_s": {"rev-vdW-DF2": [2.7, 4.8, 6.2], "r²SCAN+rVV10": [0.2, 2.7, 4.4], "optB88-vdW": [3.5, 5.4, 6.7], "RPBE": [3.5, 5.4, 6.7], "range": [3.3, 2.7, 2.3], "range_without_RPBE": [3.3, 2.7, 2.3]}}, "backward": {"rev-vdW-DF2_zero_point_change_to_the_top_eV": -0.04, "rev-vdW-DF2_prefactor_over_the_top_at_300_°C_per_s": "3.2e+13", "log10_rate_constant_per_s": {"rev-vdW-DF2": [9.3, 10.1, 10.6], "r²SCAN+rVV10": [9.0, 9.9, 10.4], "optB88-vdW": [9.9, 10.6, 11.1], "RPBE": [8.5, 9.4, 10.1], "range": [1.4, 1.2, 1.0], "range_without_RPBE": [0.9, 0.7, 0.7]}}}, "in_rev-vdW-DF2": {"apart": {"AlH(N(CH3)2)*": "Al to 4 Al and 1 Ru; N to 1 Al; H to 1 Al", "AlH*": "Al to 4 Al; H to 1 Al", "N(CH3)2*": "N to 2 Al"}, "along_the_path": {"before": {"eV_against_the_top_on_the_structures_mesh": -1.14, "parting_Al1–N6_Å": 2.02, "bonded": "Al to 4 Al and 1 Ru; N to 1 Al; H to 1 Al"}, "top": {"eV_against_the_top_on_the_structures_mesh": 0.0, "parting_Al1–N6_Å": 3.72, "bonded": "Al to 2 Al; N to 1 Al; H to 1 Al"}, "after": {"eV_against_the_top_on_the_structures_mesh": -0.26, "parting_Al1–N6_Å": 4.7, "bonded": "Al to 4 Al; N to 1 Al; H to 1 Al"}}, "at_the_top": {"bonds_to_the_slab_Å": {"Al1–Al(s)": [2.61, 2.78], "N6–Al(s)": [1.87], "H11–Al(s)": [1.75]}, "own_bonds_Å": {"C2–N6": 1.45, "N6–C7": 1.45, "Al1–H11": 1.73}, "bader_charge_e": -1.33, "bader_charges_e": {"Al1": 0.4, "C2": 0.34, "N6": -1.35, "C7": 0.35}, "work_function_eV": {"clean": 3.36, "with_it": 3.76}, "largest_move_of_a_slab_atom_Å": 0.28, "wavenumbers_cm-1": "90i 51 60 86 128 177 188 215 248 261 279 496 513 940 1038 1068 1108 1134 1145 1213 1377 1395 1396 1402 1416 1434 1449 2771 2785 2863 2869 2915 2921", "structure_Å": "Al1 0.00 0.00 2.20; C2 1.02 -4.14 2.91; H3 0.10 -4.39 2.36; H4 0.71 -3.70 3.88; H5 1.55 -5.10 3.15; N6 1.84 -3.23 2.15; C7 2.97 -2.78 2.94; H8 3.68 -3.60 3.19; H9 2.64 -2.34 3.90; H10 3.55 -2.01 2.41; H11 -0.71 -1.53 1.84; Al(s) 1.11 0.92 0.03; Al(s) -0.67 -1.68 0.10; Al(s) 1.87 -3.27 0.28"}}, "run_times": ["a search for a fragment's poses with the learned potential PET-MAD (95 atoms): 480 s on 16 vCPUs (AMD EPYC).", "a search for a step's saddles with the learned potential PET-MAD (95 atoms): 1,242 s on 16 vCPUs (AMD EPYC).", "rev-vdW-DF2 search for a saddle and its ends in our DFT code, with the learned potential PET-MAD choosing the steps (95 atoms): 653 s on 16 vCPUs (AMD EPYC).", "rev-vdW-DF2 relaxation of a slab in our DFT code (84 atoms): 28 s on 16 vCPUs (AMD EPYC).", "rev-vdW-DF2 single point on a slab in our DFT code, with a search for lower electronic states, 3 runs (84 to 95 atoms): 19 to 349 s each on 16 vCPUs (AMD EPYC).", "r²SCAN+rVV10 single point on a slab in our DFT code, with a search for lower electronic states, 2 runs (84 to 95 atoms): 89 to 185 s each on 16 vCPUs (AMD EPYC).", "optB88-vdW single point on a slab in our DFT code, with a search for lower electronic states, 2 runs (84 to 95 atoms): 42 to 59 s each on 16 vCPUs (AMD EPYC).", "RPBE single point on a slab in our DFT code, with a search for lower electronic states, 2 runs (84 to 95 atoms): 21 to 36 s each on 16 vCPUs (AMD EPYC).", "searches for saddles and their ends with a learned potential, and not DFT (95 atoms): 11 s on one shared H100.", "rev-vdW-DF2 force constants of an adsorbate by finite differences in our DFT code, 2 runs (95 atoms): 456 to 567 s each on 16 vCPUs (AMD EPYC)."]}